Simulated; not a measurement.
{"reaction": "[Sn(H₂O)₅]²⁺ + SO₄²⁻ ⇌ [Sn(SO₄)(H₂O)₃] + 2 H₂O", "what": "Binding of SO₄²⁻, to give Sn(II) with 1 × sulfate, at a net charge of 0", "ligand": {"name": "sulfate", "as_a_neutral_molecule": "H₂SO₄", "SMILES_without_its_movable_protons,_and_with_its_donors_numbered": "[O-:1]S([O-:2])(=[O:3])=[O:4]"}, "about": "An equilibrium in water at 25 °C and infinite dilution, of the sort that decides what wet etches, cleans and polishes dissolve and keep in solution. A complex here has one central atom, and is given in its lowest form found, with whatever number of bound waters that has. Ions and ligands are crossed to fill series, so many of these species would really precipitate, polymerise or react further, or form too slowly to be seen, and none of that is considered.", "series": ["Binding of SO₄²⁻, to give M(II) with 1 × sulfate, at a net charge of 0", "Binding of L, with a charge of −2, to give Sn(II) with 1 × L, at a net charge of 0", "Binding of SO₄²⁻, to give Sn(II) with n × sulfate, at a net charge of +2 − 2n"], "method": {"solvent": "There are two models of the water, both inside a continuum. The fuller one gives each solute 12 explicit outer waters, beyond any that are bound to its centre. The other has no outer waters. The continuum has no hydrogen bonds, and hydrates small or highly charged ions too weakly, so without outer waters a reaction that neutralises charge is often too favourable by many powers of ten.", "structures": "The learned potential OrbMol-v2, with a cheap continuum and corrections from DFT, searched the number of bound waters, the donors, the protons' places, the shape and the conformation. The lowest forms were then relaxed in B3LYP-D4 by PySCF, in C-PCM water with SMD's radii, with def2-SVP on H to F, def2-TZVP on heavier atoms (less the main groups' f functions), and diffuse functions on N, chalcogens and halogens. They were ranked by their free energy in ωB97M-V, the main method, less 8 kJ/mol for each bound water, which is our estimate of its gain from outer waters. The lowest was given outer waters, as were any close second and any likely form with one or two more bound waters, which may last only among outer ones. The lowest of those was then taken, by that method and the potential's vibrations, or by DFT's own where those were in doubt. It's used in every method. The model with no outer waters uses the form from which that cluster was begun, which needn't be its own lowest. Except under its clusters, a species is described below as it is with no outer waters.", "outer_waters": "The learned potential searched about 250 arrangements of the outer waters on that form, and B3LYP-D4 relaxed the whole of the likeliest cluster in which the solute keeps its protons and ligands. Its vibrations are from one-sided differences of DFT's forces, less the potential's estimate of their anharmonic error. A solute X has the chemical potential of X(H₂O)₁₂, less that of (H₂O)₁₂ at a twelfth of the liquid's concentration. One minimum so stands for the liquid's many arrangements. Bound waters may come off as it relaxes, which leaves more than 12 outer ones, and those further ones are subtracted at water's own chemical potential. The solute's conformation isn't searched again among the waters, so it may keep an inner hydrogen bond that they would really open. A free ligand, or an ion with only water's ligands, usually has the mean of two or three independent searches. Any CCSD(T) value with outer waters is ωB97M-V's, plus what CCSD(T) changes in the reaction without them, in which each proton is for this counted as H₃O⁺ less H₂O. There is none if a species has another form among the waters.", "free_energies": "All methods share the terms for nuclear motion: a rigid rotor with B3LYP-D4's unscaled harmonic vibrations, from differences of its forces, with Grimme's free-rotor entropy for modes under about 100 cm⁻¹. Small imaginary wavenumbers, which waters' nearly free turns often give, count as real. The terms include the spin's multiplicity and the symmetry number, which for a complex and its clusters is that of its donors on the nearest ideal polyhedron, halved if it's chiral and its ligand isn't. A linear complex has the whole molecule's, if that is larger. Other forms, conformers and orbital degeneracy aren't counted. Solutes are at 1 mol/L, and water is the pure liquid.", "further_searches": "The outer waters of [Sn(H₂O)₅]²⁺ were searched three more times than usual, since its first result was in doubt, and it has the mean of the clusters that are given below.", "energies": "Final energies are single points by PySCF, in the def2-TZVPD basis with density fitting, in SMD's continuum of water at 25 °C, with SMD18's radii for Br and I and at least 2 Å for each metal. Elements past Kr have def2's scalar-relativistic core potentials, and there is no other relativity, no spin–orbit coupling and no counterpoise correction. The second continuum is C-PCM, with 1.2 times the van der Waals radii (1.32 Å for H, and at least 2.4 Å for metals) and no surface tensions. The values in a vacuum are on the same structures. There most ions with two or more negative charges don't bind their last electrons, which only the basis holds in. CCSD(T) is a composite estimate of its basis limit in a vacuum, with ωB97M-V's solvation energy added: Hartree–Fock in quadruple zeta, MP2's correlation extrapolated from triple and quadruple zeta (both by PySCF), and Psi4's DLPNO-CCSD(T) less its local MP2 in triple zeta, with its normal cut-offs, but for a tight one on pairs and looser ones on triples. The bases are jun-cc-pV(n+d)Z for H, B to F and Al to Cl, cc-pwCVnZ for the d block, and aug-cc-pwCVnZ less its highest diffuse shell for the heavier p block, with core potentials from Cu on. The d block's outer cores and the heavier p block's d shells are correlated, and other cores are frozen. On 14 small reactions of ours, the local approximation was 0.014 eV (0.6% of their mean size) from canonical CCSD(T) on average, and at most 0.04 eV (3%), and bound every complex a little too weakly.", "water": "With outer waters, a water molecule's chemical potential is the step from (H₂O)₁₂ to (H₂O)₁₃, by the means of about 16 searches of each. Without them, it's that of one molecule in the continuum, at 55.34 mol/L.", "properties": "Charges, spins and Wiberg's bond orders are of ωB97M-V's orbitals in SMD, in intrinsic atomic orbitals that are built on the free atoms' Hartree–Fock orbitals. The frontier levels are that calculation's too, where the lowest empty one is often a diffuse state, and the dipole is about the centre of mass.", "tests": "Of 464 species that were searched again with twice the starts, 13 came out over 14 kJ/mol lower with outer waters, which is 2.5 powers of ten in a constant, and 13 as much higher. The largest fall was 25 kJ/mol. Of 925 searches of outer waters on ions that had several, 1 ended over 25 kJ/mol above their middle one, or the lower of two. Such a stray is left out, but wouldn't be noticed in a complex with a ligand, which nearly always has only one. In 189 reactions with no outer waters, ωB97M-V/def2-QZVPPD was 2.9 kJ/mol from the main method on average (4.2% of their free energies' mean size). In 189 reactions with no outer waters, ωB97M-V by Psi4 was 0.9 kJ/mol from the main method on average (1.3% of their free energies' mean size).", "runs": "The runs below include those on rival forms, whose warnings needn't apply to the forms that are used."}, "results": [{"model": "with 12 outer waters", "equation": "[Sn(H₂O)₅]²⁺ + SO₄²⁻ ⇌ [Sn(SO₄)(H₂O)₃] + 2 H₂O", "known_error": "Against 553 binding constants that were measured, or follow from measured constants, ωB97M-V's values with 12 outer waters were 2.5 powers of ten off on average (50% of their mean size), with a mean error of +1.8. The other methods' average misses were: PBE0-D3(BJ) 3.3, r²SCAN-D4 2.9, CCSD(T) 2.5 (on 131). Between like-charged cases that differ only in the ion or the ligand, the 2741 changes were off by 67% of their measured mean size, and 92% of the 1754 of a power of ten or more had the right sign. Within one oxidation state, the 2708 changes were off by 67% of their measured mean size, and 92% of the 1736 of a power of ten or more had the right sign. The check of ωB97M-V, whose marks were 2 powers of ten, 50% and 85%, was missed. For the 270 with a ligand that we class, like this one, as binding by one donor, the mean error was +0.3, with a standard deviation of 1.9. For the 77 with this case's charges, the mean error was +2.1, with a standard deviation of 2.1. For the 15 with this ion, the mean error was +0.1, with a standard deviation of 3.9. For the 24 with this ligand, the mean error was +0.9, with a standard deviation of 1.7.", "scatter": "Independent searches of one solute's outer waters scatter by about 6 kJ/mol, which here is a standard deviation of about 1.3 in the value.", "log₁₀ K of binding": {"ωB97M-V": 3.6, "PBE0-D3(BJ)": 6.0, "r²SCAN-D4": 4.3, "CCSD(T)": 5.9}, "agreement": "The 4 methods agree in sign, and span 2.4, or 67% of ωB97M-V's value. They share the structures and the model of the water, whose errors aren't in that spread."}, {"model": "with no outer waters", "equation": "[Sn(H₂O)₅]²⁺ + SO₄²⁻ ⇌ [Sn(SO₄)(H₂O)₃] + 2 H₂O", "known_error": "Against 553 binding constants that were measured, or follow from measured constants, ωB97M-V's values with no outer waters were 9.3 powers of ten off on average (185% of their mean size), with a mean error of +9.3. The other methods' average misses were: PBE0-D3(BJ) 10.0, r²SCAN-D4 10.1, LC-ωPBE-D3(BJ) 10.4, CCSD(T) 9.1 (on 188). Between like-charged cases that differ only in the ion or the ligand, the 2741 changes were off by 121% of their measured mean size, and 93% of the 1754 of a power of ten or more had the right sign. Within one oxidation state, the 2708 changes were off by 120% of their measured mean size, and 93% of the 1736 of a power of ten or more had the right sign. The check of ωB97M-V, whose marks were 2 powers of ten, 50% and 85%, was missed. For the 270 with a ligand that we class, like this one, as binding by one donor, the mean error was +6.9, with a standard deviation of 5.1. For the 77 with this case's charges, the mean error was +10.2, with a standard deviation of 3.4. For the 15 with this ion, the mean error was +10.8, with a standard deviation of 7.8. For the 24 with this ligand, the mean error was +8.6, with a standard deviation of 3.5.", "log₁₀ K of binding": {"ωB97M-V": 14.4, "PBE0-D3(BJ)": 15.6, "r²SCAN-D4": 15.6, "LC-ωPBE-D3(BJ)": 15.5, "CCSD(T)": 16.7}, "agreement": "The 5 methods agree in sign, and span 2.3, or 16% of ωB97M-V's value. They share the structures and the model of the water, whose errors aren't in that spread.", "in_another_continuum": {"ωB97M-V in C-PCM": 22.3}}], "free_energy's_parts_kJ_per_mol": {"ωB97M-V energy in a vacuum": -1695.1, "ωB97M-V SMD solvation": 1615.4, "B3LYP-D4 nuclear motion, with spin and symmetry": -2.7, "total with no outer waters": -82.5, "ωB97M-V change to the model with outer waters": 61.8, "total with 12 outer waters": -20.7}, "species": [{"species": "[Sn(H₂O)₅]²⁺", "spin": "singlet", "coordination_number": 5, "shape": "irregular, and nearest to square pyramidal", "bonds_to_the_centre": [{"donor": "H₂O", "B3LYP-D4_lengths_Å": [2.319, 2.481, 2.482, 2.491, 2.507], "ωB97M-V_bond_orders": [0.33, 0.26, 0.25, 0.25, 0.25]}], "ωB97M-V_charges_e": {"Sn": 1.26, "H₂O, on average": 0.15}, "most_positive_proton": {"on": "O", "ωB97M-V_charge_e": 0.44, "B3LYP-D4_bond_length_Å": 0.973}, "ωB97M-V_levels_eV": {"highest filled": -10.221, "lowest empty": 0.489}, "ωB97M-V_dipole_D": 5.11, "ωB97M-V_SMD_solvation_energy_kJ_per_mol": -917.5, "CCSD_T1_diagnostic": 0.0118, "B3LYP-D4_zero_point_energy_kJ_per_mol": 315.7, "symmetry_number": 4, "searched": {"relaxations by the learned potential": 264, "constitutions ranked by DFT": 10, "forms that DFT began to relax": 6}, "other_forms": [{"form": "[Sn(H₂O)₆]²⁺", "spin": "singlet", "shape": "pentagonal pyramidal", "donors": {"H₂O": 6}, "free_energy_above_it_with_no_outer_waters_kJ_per_mol": {"ωB97M-V": 6.6, "PBE0-D3(BJ)": 8.4, "r²SCAN-D4": 5.4, "LC-ωPBE-D3(BJ)": 10.0}}, {"form": "[Sn(H₂O)₄]²⁺", "spin": "singlet", "shape": "seesaw", "donors": {"H₂O": 4}, "free_energy_above_it_with_no_outer_waters_kJ_per_mol": {"ωB97M-V": 3.4, "PBE0-D3(BJ)": 4.0, "r²SCAN-D4": 6.8, "LC-ωPBE-D3(BJ)": -0.4}}], "forms_compared_with_outer_waters": {"about": "Each is from its own search, and as DFT left it. Their free energies are by ωB97M-V and the learned potential's vibrations, and are unsure by about 10 kJ/mol. ", "forms": [{"form": "[Sn(H₂O)₅]²⁺", "spin": "singlet", "shape": "square pyramidal", "donors": {"H₂O": 5}, "free_energy_kJ_per_mol": 0}, {"form": "[Sn(H₂O)₆]²⁺", "spin": "singlet", "shape": "pentagonal pyramidal", "donors": {"H₂O": 6}}]}, "its_clusters_with_outer_waters": [{"hydrogen_bonds_given_to_the_outer_waters": 8, "hydrogen_bonds_taken_from_them": 2, "ωB97M-V_charge_on_them_e": 0.56, "B3LYP-D4_bonds_to_the_centre_Å": {"H₂O": [2.218, 2.295, 2.387, 2.653, 2.821]}, "ωB97M-V_chemical_potential_less_that_with_no_outer_waters_kJ_per_mol": -32.2}, {"hydrogen_bonds_given_to_the_outer_waters": 9, "hydrogen_bonds_taken_from_them": 3, "ωB97M-V_charge_on_them_e": 0.55, "B3LYP-D4_bonds_to_the_centre_Å": {"H₂O": [2.281, 2.332, 2.442, 2.587, 2.758]}, "ωB97M-V_chemical_potential_less_that_with_no_outer_waters_kJ_per_mol": -6.0}, {"hydrogen_bonds_given_to_the_outer_waters": 9, "hydrogen_bonds_taken_from_them": 2, "ωB97M-V_charge_on_them_e": 0.58, "B3LYP-D4_bonds_to_the_centre_Å": {"H₂O": [2.224, 2.322, 2.39, 2.698, 2.752]}, "ωB97M-V_chemical_potential_less_that_with_no_outer_waters_kJ_per_mol": -17.1}, {"hydrogen_bonds_given_to_the_outer_waters": 10, "hydrogen_bonds_taken_from_them": 2, "ωB97M-V_charge_on_them_e": 0.6, "B3LYP-D4_bonds_to_the_centre_Å": {"H₂O": [2.259, 2.321, 2.441, 2.565, 2.777]}, "ωB97M-V_chemical_potential_less_that_with_no_outer_waters_kJ_per_mol": -20.9}, {"hydrogen_bonds_given_to_the_outer_waters": 10, "hydrogen_bonds_taken_from_them": 2, "ωB97M-V_charge_on_them_e": 0.63, "B3LYP-D4_bonds_to_the_centre_Å": {"H₂O": [2.229, 2.364, 2.514, 2.525, 2.742]}, "ωB97M-V_chemical_potential_less_that_with_no_outer_waters_kJ_per_mol": -21.6}]}, {"species": "SO₄²⁻", "spin": "singlet", "ωB97M-V_most_negative_donor's_charge_e": -1.14, "ωB97M-V_levels_eV": {"highest filled": -9.054, "lowest empty": 1.174}, "ωB97M-V_dipole_D": 0.01, "ωB97M-V_SMD_solvation_energy_kJ_per_mol": -984.4, "CCSD_T1_diagnostic": 0.0166, "B3LYP-D4_zero_point_energy_kJ_per_mol": 39.5, "symmetry_number": 12, "searched": {"relaxations by the learned potential": 176, "constitutions ranked by DFT": 1, "forms that DFT began to relax": 1}, "its_clusters_with_outer_waters": [{"hydrogen_bonds_given_to_the_outer_waters": 0, "hydrogen_bonds_taken_from_them": 10, "ωB97M-V_charge_on_them_e": -0.57, "ωB97M-V_chemical_potential_less_that_with_no_outer_waters_kJ_per_mol": -30.4}, {"hydrogen_bonds_given_to_the_outer_waters": 0, "hydrogen_bonds_taken_from_them": 9, "ωB97M-V_charge_on_them_e": -0.55, "ωB97M-V_chemical_potential_less_that_with_no_outer_waters_kJ_per_mol": -24.2}, {"hydrogen_bonds_given_to_the_outer_waters": 0, "hydrogen_bonds_taken_from_them": 10, "ωB97M-V_charge_on_them_e": -0.57, "ωB97M-V_chemical_potential_less_that_with_no_outer_waters_kJ_per_mol": -30.1}]}, {"species": "[Sn(SO₄)(H₂O)₃]", "spin": "singlet", "coordination_number": 4, "shape": "distorted seesaw", "bonds_to_the_centre": [{"donor": "sulfuryl O of SO₄", "B3LYP-D4_lengths_Å": [2.179], "ωB97M-V_bond_orders": [0.48]}, {"donor": "H₂O", "B3LYP-D4_lengths_Å": [2.311, 2.467, 2.519], "ωB97M-V_bond_orders": [0.36, 0.27, 0.23]}], "ωB97M-V_charges_e": {"Sn": 1.22, "SO₄": -1.52, "H₂O, on average": 0.1}, "most_positive_proton": {"on": "O", "ωB97M-V_charge_e": 0.432, "B3LYP-D4_bond_length_Å": 0.973}, "ωB97M-V_levels_eV": {"highest filled": -10.157, "lowest empty": 0.493}, "ωB97M-V_dipole_D": 19.37, "ωB97M-V_SMD_solvation_energy_kJ_per_mol": -224.9, "CCSD_T1_diagnostic": 0.0152, "B3LYP-D4_zero_point_energy_kJ_per_mol": 237.8, "symmetry_number": 1, "searched": {"relaxations by the learned potential": 660, "constitutions ranked by DFT": 52, "forms that DFT began to relax": 14}, "other_forms": [{"form": "[Sn(SO₄)(H₂O)₂]", "spin": "singlet", "shape": "trigonal pyramidal", "donors": {"sulfuryl O of SO₄": 1, "H₂O": 2}, "free_energy_above_it_with_no_outer_waters_kJ_per_mol": {"ωB97M-V": 1.3, "PBE0-D3(BJ)": -0.1, "r²SCAN-D4": 2.9, "LC-ωPBE-D3(BJ)": -2.0}}], "B3LYP-D4_harmonic_wavenumbers_cm⁻¹": "47 70 84 121 131 145 155 169 185 198 221 254 288 356 406 415 440 447 520 538 572 585 611 668 854 863 960 990 1079 1171 1578 1578 1582 3068 3297 3739 3766 3789 3818", "B3LYP-D4_atoms_Å": "Sn 0.000 0.000 0.000; O 1.601 -1.359 -0.581; S 1.558 -2.681 -1.375; O 2.932 -3.091 -1.631; O 0.820 -3.660 -0.547; O 0.816 -2.401 -2.631; O -1.077 -0.737 -1.907; O 1.199 1.277 -1.810; O -0.858 -2.134 0.894; H -1.924 -1.184 -1.737; H 1.398 0.732 -2.590; H -0.362 -2.855 0.421; H -1.800 -2.287 0.713; H 0.688 2.031 -2.151; H -0.474 -1.418 -2.337", "its_clusters_with_outer_waters": [{"hydrogen_bonds_given_to_the_outer_waters": 3, "hydrogen_bonds_taken_from_them": 5, "ωB97M-V_charge_on_them_e": 0.03, "B3LYP-D4_bonds_to_the_centre_Å": {"sulfuryl O of SO₄": [2.22], "H₂O": [2.287, 2.434, 2.492]}, "ωB97M-V_chemical_potential_less_that_with_no_outer_waters_kJ_per_mol": -4.1}], "the_first_cluster's_B3LYP-D4_atoms_Å": "Sn 0.000 0.000 0.000; O 1.865 -1.204 -0.038; S 2.206 -2.507 -0.753; O 3.634 -2.760 -0.587; O 1.373 -3.583 -0.186; O 1.858 -2.298 -2.192; O -0.374 -0.842 -2.093; O 1.522 1.443 -1.345; O -0.777 -2.158 0.814; H -1.216 -1.373 -2.245; H 2.078 0.964 -2.026; H -0.140 -2.853 0.536; H -1.677 -2.447 0.494; H 1.022 2.113 -1.839; H 0.387 -1.444 -2.318; O 3.001 0.063 -3.102; H 2.718 0.292 -4.021; H 2.603 -0.817 -2.920; O 1.436 -1.983 -6.576; H 1.737 -1.091 -6.298; H 0.454 -1.920 -6.508; O -1.125 -4.016 -4.218; H -0.133 -3.989 -4.359; H -1.453 -4.789 -4.701; O 6.965 -2.253 -3.677; H 6.398 -1.754 -3.039; H 7.751 -1.699 -3.789; O -1.301 -1.733 -6.028; H -1.355 -2.477 -5.395; H -1.167 -0.933 -5.474; O -3.169 -2.954 -0.111; H -3.058 -2.729 -1.065; H -3.905 -2.404 0.199; O -0.607 0.550 -4.510; H -0.516 0.196 -3.597; H -1.183 1.326 -4.435; O 1.919 0.594 -5.556; H 2.139 1.379 -6.079; H 0.991 0.722 -5.239; O 5.351 -0.895 -1.900; H 4.839 -1.563 -1.397; H 4.661 -0.427 -2.418; O 1.519 -3.807 -4.502; H 1.738 -3.331 -3.674; H 1.601 -3.134 -5.222; O -2.510 -2.264 -2.678; H -3.121 -1.770 -3.246; H -2.093 -2.948 -3.259; O -0.620 -5.090 -1.545; H -0.811 -4.701 -2.419; H 0.088 -4.533 -1.166"}], "run_times": ["a search by a learned potential (OrbMol-v2, with a cheap continuum), with single points by B3LYP-D4 in C-PCM water in PySCF, 3 runs (3 to 19 atoms): 18 to 232 s each on 8 vCPUs (AMD EPYC).", "relaxation of the likeliest forms by B3LYP-D4 in C-PCM water, in PySCF, 5 runs (13 to 19 atoms): 118 to 561 s each on 8 vCPUs (AMD EPYC, Intel Xeon).", "a search by a learned potential (OrbMol-v2, with a cheap continuum), with single points and forces by B3LYP-D4 in C-PCM water in PySCF (19 atoms): 189 s on 8 vCPUs (AMD EPYC).", "relaxation of the likeliest forms by B3LYP-D4 in C-PCM water, in PySCF, 2 runs (3 to 5 atoms): 17 to 28 s each on 4 vCPUs (AMD EPYC).", "vibrations by B3LYP-D4 in C-PCM water, in PySCF, 3 runs (3 to 13 atoms): 5 to 442 s each on 4 vCPUs (AMD EPYC).", "def2-TZVPD single points in PySCF, in four functionals in SMD water, and in ωB97M-V also in C-PCM and a vacuum, 10 runs (3 to 19 atoms): 11 to 376 s each on 4 vCPUs (AMD EPYC, Intel Xeon).", "vibrations by B3LYP-D4 in C-PCM water, in PySCF, 4 runs (12 to 19 atoms): 121 to 443 s each on 16 vCPUs (AMD EPYC).", "a search of outer waters by a learned potential (OrbMol-v2, with a cheap continuum), 11 runs (41 to 55 atoms): 580 to 1,226 s each on 32 vCPUs (AMD EPYC, Intel Xeon).", "relaxation with outer waters by B3LYP-D4 in C-PCM water, in PySCF, 11 runs (41 to 55 atoms): 406 to 1,214 s each on 16 vCPUs (AMD EPYC, Intel Xeon).", "def2-TZVPD single points in PySCF, in three functionals in SMD water, 11 runs (41 to 55 atoms): 486 to 1,117 s each on 16 vCPUs (AMD EPYC, Intel Xeon).", "vibrations with outer waters by B3LYP-D4 in C-PCM water, in PySCF, 15 runs (41 to 52 atoms): 1,207 to 1,858 s each on 32 vCPUs (AMD EPYC, Intel Xeon).", "a search by a learned potential (OrbMol-v2, with a cheap continuum), with single points by B3LYP-D4 in C-PCM water in PySCF (18 atoms): 180 s on 16 vCPUs (AMD EPYC).", "a search by a learned potential (OrbMol-v2, with a cheap continuum), with single points and forces by B3LYP-D4 in C-PCM water in PySCF, 2 runs (15 to 18 atoms): 157 to 361 s each on 16 vCPUs (AMD EPYC, Intel Xeon).", "a search for forms with more bound waters by a learned potential (OrbMol-v2, with a cheap continuum), with single points by B3LYP-D4 in C-PCM water in PySCF (18 atoms): 39 s on 8 vCPUs (Intel Xeon)."]}